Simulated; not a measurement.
{"formula": "LiBa2ReN4", "space_group": "P2_1/m", "property": "effective masses", "method": {"name": "r²SCAN without spin–orbit coupling or phonons, as the bare bands' conductivity masses, averaged over each edge's carriers at 300 K", "program": "The DFT code and BoltzTraP2 26.3.1", "known_error": "We have no test on bands as narrow as its holes', whose masses depend strongly on the functional, and whose real carriers often hop as small polarons, while in our tests the electrons' masses of 12 semiconductors were 8% off HSE06's."}, "notes": ["A carrier's mass is the harmonic mean over directions.", "The distance to the next band is the least at one k-point, among the states within 0.1 eV of the edge.", "Coordinates of k are in the reciprocal axes of the conventional cell.", "The remaining notes are on the crystal's structure and ground state.", "The gap in r²SCAN is typically 20 to 30% too narrow, by our tests."], "structure": {"cell": {"a": 6.54, "b": 6.002, "c": 7.485, "beta": 109.71}, "sites": [["Li", "2e", 0.15, 0.25, 0.3644], ["Ba", "2e", 0.6912, 0.25, 0.4217], ["Ba", "2e", 0.7647, 0.25, 0.946], ["Re", "2e", 0.2073, 0.25, 0.7861], ["N", "2e", 0.3727, 0.25, 0.0337], ["N", "2e", 0.3793, 0.25, 0.6343], ["N", "4f", 0.032, 0.0077, 0.7347]], "relaxed_in": "r²SCAN", "starting_structure": "a calculated one from the Materials Project"}, "values": {"electron_mass_mₑ": 0.72, "electron_masses_by_direction_mₑ": {"along c": 0.44, "along b": 0.65, "normal to the bc plane": 2.8}, "electron_density_of_states_mass_mₑ": 0.93, "effective_density_of_conduction_states_at_300_K_per_cm3": 2.3e+19, "conduction_bottom_at": "Γ", "distance_to_the_next_conduction_band_eV": 1.02, "hole_mass_mₑ": 4.5, "hole_masses_by_direction_mₑ": {"along [101]": 2.7, "along b": 3.8, "at 8° from [10−1]": 27}, "hole_density_of_states_mass_mₑ": 8.1, "effective_density_of_valence_states_at_300_K_per_cm3": 5.8e+20, "valence_top_at": "near k = (0.3, 0, −0.22)", "distance_to_the_next_valence_band_eV": 0.0}, "ground_state": {"method": "r²SCAN", "program": "dft", "energy_above_hull_meV_per_atom": 0, "magnetic_order": "none"}, "notes_on_the_results": {"notes": ["The valence band comes within 0.02 eV of its top at Γ too."]}, "run_times": {"this_property": ["r²SCAN single point with band energies, 5 runs (16 atoms, 36 k-points): from 10 s (bands at 63 k-points) to 16 s (bands at 320 k-points) on 16 vCPUs (AMD EPYC), summing to 70 s.", "r²SCAN single point with band energies (16 atoms, 36 k-points, bands at 1 k-point): 9 s on 4 vCPUs (AMD EPYC).", "BoltzTraP2, band interpolation and Boltzmann transport (16 atoms, 5 bands, 582 irreducible k-points): 6 s on 4 vCPUs (AMD EPYC).", "Together these used 20 vCPU-minutes."]}}